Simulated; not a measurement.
{"formula": "CuAlS2", "space_group": "I-42d", "property": "relaxed structure and ground state", "method": {"name": "vdW-DF2", "program": "VASP 6.6.1", "in_general": "The crystal is relaxed with density functional theory in VASP, a plane-wave PAW code, using vdW-DF2, a nonlocal van der Waals functional, with spin. DFT starts from a learned potential's guess (PET-MAD or PET-OMat) where that lies near the starting structure, and from the starting structure too where the guess goes far. A few collinear magnetic orders are tried wherever a moment survives, and the relaxation keeps the starting symmetry unless such an order lowers it. All this is at 0 K, for perfectly ordered crystals, without zero-point energy, spin–orbit coupling or a Hubbard U. VASP gives the energies, forces and stresses, and our own optimiser moves the atoms and the cell, with the stress corrected for the finite cutoff."}, "structure": {"cell": {"a": 5.486, "c": 10.706}, "sites": [["Cu", "4a", 0, 0, 0], ["Al", "4b", 0, 0, 0.5], ["S", "8d", 0.2667, 0.25, 0.125]], "relaxed_in": "vdW-DF2", "starting_structure": "a measured one from the Crystallography Open Database", "before_relaxation": {"space_group": "I-42d", "cell": {"a": 5.334, "c": 10.444}, "sites": [["Cu", "4a", 0, 0, 0], ["Al", "4b", 0, 0, 0.5], ["S", "8d", 0.268, 0.25, 0.125]]}}, "values": {"volume_Å3_per_atom": 20.14, "density_g_per_cm3": 3.19, "formation_energy_eV_per_atom": -1.015, "band_gap_eV": 1.4, "least_direct_gap_eV": 1.4, "magnetic_order": "none"}, "measured": ["Measured at an unlisted temperature: a = 5.334 Å and c = 10.444 Å (Brandt et al., Solid State Communications, 1973; COD 9009930). The relaxed volume is 8.4% larger. In the measured cell, the relaxed fractional coordinates put every atom within 0.01 Å of its measured place."], "notes_on_the_results": {"notes": ["Relaxed CuAlS₂: space group I-42d, 8 atoms in the primitive cell, 20.14 Å³ per atom, 3.19 g/cm³", "Neighbours: Cu has 4 S at 2.41 Å [CuS₄ tetrahedron]. Al has 4 S at 2.30 Å [AlS₄ tetrahedron]. S has 2 Al at 2.30 Å and 2 Cu at 2.41 Å. The shortest Cu–Cu distance is 3.83 Å, Cu–Al 3.83 Å and Al–Al 3.83 Å.", "Formation energy: −1.015 eV per atom, from fcc Cu (space group Fm-3m), fcc Al (space group Fm-3m) and orthorhombic S₈ (space group Fddd).", "Magnetism: no moments survive from a start with parallel spins.", "Band gap (vdW-DF2): 1.40 eV, direct, at Γ."]}, "run_times": {"this_calculation": ["VASP, vdW-DF2 single point, 2 runs (8 atoms): 23 s (32 k-points, spin-polarised, light settings) and 31 s (147 k-points) on 16 vCPUs.", "The learned potential PET-OMat, finite-difference Hessian to precondition DFT's relaxation (8 atoms): 9 s on 4 vCPUs (AMD EPYC).", "VASP, vdW-DF2 relaxation (8 atoms, 32 k-points, 4 steps): 63 s on 16 vCPUs (AMD EPYC).", "VASP, vdW-DF2 single point with band energies (8 atoms, 75 k-points, bands at 64 k-points): 50 s on 16 vCPUs (AMD EPYC).", "Together these used 45 vCPU-minutes."]}}